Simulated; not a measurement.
{"formula": "Ca2Rh2B", "space_group": "C2/c", "property": "electric field gradients and quadrupole couplings", "method": {"name": "r²SCAN", "program": "dft", "known_error": "In our tests on 74 crystals, 83 quadrupole couplings of various elements lay typically 10% from the measured ones, and within 25% four times in five, though small ones can be far off."}, "notes": ["The gradients are for atoms at rest. Vzz is the tensor's principal value of largest size. A coupling is the size of eQVzz/h, for the isotope's tabulated quadrupole moment Q (Stone, IAEA, INDC(NDS)-0833, 2021)."], "caution": "Some of these results are doubtful; see the notes after them.", "structure": {"cell": {"a": 10.467, "b": 5.711, "c": 6.213, "beta": 100.98}, "sites": [["Ca", "8f", 0.1408, 0.1318, 0.1183], ["Rh", "8f", 0.1187, 0.3833, 0.5217], ["B", "4e", 0, 0.541, 0.25]], "relaxed_in": "r²SCAN", "starting_structure": "a calculated one from the Alexandria database"}, "values": {"sites": {"Ca": {"Vzz_1e21_V_per_m2": -4.76, "asymmetry": 0.84, "isotope": "43Ca", "quadrupole_coupling_size_MHz": 4.7, "highest_NQR_line_MHz": 0.93}, "Rh": {"Vzz_1e21_V_per_m2": -12.0, "asymmetry": 0.36}, "B": {"Vzz_1e21_V_per_m2": 1.04, "asymmetry": 0.8, "Vzz_axis": "along b", "isotope": "11B", "quadrupole_coupling_size_MHz": 1.02, "highest_NQR_line_MHz": 0.56}}}, "ground_state": {"method": "r²SCAN", "program": "dft", "energy_above_hull_meV_per_atom": 54, "magnetic_order": "none"}, "notes_on_the_results": {"notes": ["By Löwdin's projections, B's p orbital along the axis of Vzz holds 0.76 electrons, and the two across it 0.84 each on average. These counts move charge from anions to cations, so they compare only between sites with like neighbours, and to about 0.03 electron. In our tests an imbalance of under 0.2 electron followed the gradient poorly.", "At Ca and Rh, a coarser mesh of k-points may change the gradient by up to a quarter, or by 0.04 × 10²¹ V/m² where it is small.", "Where the asymmetry is near 1, Vzz's sign and axis say little."]}, "run_times": {"this_property": ["r²SCAN single point with electric field gradients, 2 runs (10 atoms): 15 s (1,080 k-points) and 30 s (2,376 k-points) on 16 vCPUs (AMD EPYC).", "r²SCAN single point (10 atoms, 540 k-points): 16 s on 16 vCPUs (AMD EPYC).", "Together these used 16 vCPU-minutes."]}}